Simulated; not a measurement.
{"series": "Loss of H from MH5 as a radical, in the gas", "what_changes": "the central atom, M", "about": "These values are gathered from the members' own records, and the series may have further members that aren't given here. A pair of members is compared in the methods that have both. The methods disagree on it if two put it in opposite orders, each by more than any stated margin, and it's otherwise too close to tell if one is within that margin. Signs are counted likewise. A percentage is null where the mean size is within the margin. Agreement between methods doesn't show that they're right.", "quantities": [{"quantity": "the reaction's enthalpy at 298 K, in kJ/mol", "methods_and_checks": ["Single points, in Gaussian bases, on PBE0-D3(BJ) structures, with shared vibrational and spin–orbit terms. CCSD(T) is in a triple-zeta basis, with MP2's correction to quadruple zeta. A member may never have been made. The check that follows covers only the members that are marked as within it. On 30 measured transition metals' bond enthalpies (nearly all to F, Cl or methyl, and none of them to Zr or Hf), ωB97M-V is off by a mean of 18 kJ/mol (4.8%), and passes the marks that were set beforehand."], "members": [{"member": "NbH5", "ωB97M-V": 228.6, "PBE0-D3(BJ)": 225.6, "r²SCAN-D4": 235.0, "ωB97M(2)": 232.3, "CCSD(T)": 237.5}, {"member": "TaH5", "note": "The DFT code warned of TaH4 in CCSD(T) (reference not lowest), so that method's value is less sure.", "ωB97M-V": 258.7, "PBE0-D3(BJ)": 255.8, "r²SCAN-D4": 265.5, "ωB97M(2)": 264.6, "CCSD(T)": 263.5}, {"member": "MoH5", "ωB97M-V": 207.0, "PBE0-D3(BJ)": 202.9, "r²SCAN-D4": 208.7, "ωB97M(2)": 215.3, "CCSD(T)": 217.5}, {"member": "WH5", "ωB97M-V": 223.4, "PBE0-D3(BJ)": 223.8, "r²SCAN-D4": 228.8, "ωB97M(2)": 235.0, "CCSD(T)": 232.8}], "agreement": {"margin": 4.0, "all methods": {"on_each_member's_sign": {"agree": 4, "disagree": 0}, "on_each_pair's_order": {"agree": 5, "disagree": 0, "too_close_to_tell": 1}}, "PBE0-D3(BJ) against ωB97M-V": {"on_each_member's_sign": {"agree": 4, "disagree": 0}, "on_each_pair's_order": {"agree": 5, "disagree": 0, "too_close_to_tell": 1}, "mean_difference": -2.4, "mean_absolute_difference_as_percent_of_the_mean_size": 1.1, "mean_absolute_difference_in_changes_between_members_as_percent_of_their_mean_size": 8.5}, "r²SCAN-D4 against ωB97M-V": {"on_each_member's_sign": {"agree": 4, "disagree": 0}, "on_each_pair's_order": {"agree": 6, "disagree": 0}, "mean_difference": 5.08, "mean_absolute_difference_as_percent_of_the_mean_size": 2.2, "mean_absolute_difference_in_changes_between_members_as_percent_of_their_mean_size": 10.2}, "ωB97M(2) against ωB97M-V": {"on_each_member's_sign": {"agree": 4, "disagree": 0}, "on_each_pair's_order": {"agree": 5, "disagree": 0, "too_close_to_tell": 1}, "mean_difference": 7.38, "mean_absolute_difference_as_percent_of_the_mean_size": 3.2, "mean_absolute_difference_in_changes_between_members_as_percent_of_their_mean_size": 16.3}, "CCSD(T) against ωB97M-V": {"on_each_member's_sign": {"agree": 4, "disagree": 0}, "on_each_pair's_order": {"agree": 6, "disagree": 0}, "mean_difference": 8.4, "mean_absolute_difference_as_percent_of_the_mean_size": 3.7, "mean_absolute_difference_in_changes_between_members_as_percent_of_their_mean_size": 11.0}}}, {"quantity": "the length of the bond that breaks, in Å", "methods_and_checks": ["Relaxed in PBE0-D3(BJ), in the DFT code. On 33 measured gas-phase bond lengths, PBE0-D3(BJ) is off by a mean of 0.009 Å (0.5%), and passes the marks that were set beforehand."], "members": [{"member": "NbH5", "PBE0-D3(BJ)": 1.774}, {"member": "TaH5", "PBE0-D3(BJ)": 1.78}, {"member": "MoH5", "PBE0-D3(BJ)": 1.702}, {"member": "WH5", "PBE0-D3(BJ)": 1.717}]}]}